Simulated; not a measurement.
{"formula": "PrB3O6", "space_group": "C2/c", "property": "refractive index and optical absorption", "method": {"name": "r²SCAN by independent particles, moved to HSE06's gap, without excitons, local fields, phonons or spin–orbit coupling", "program": "our DFT code"}, "notes": ["The 4f electrons of Pr are held in the core, so every transition from or to them is missing, and the real crystal can absorb light below these onsets.", "The onsets share the error of HSE06's gap. In our tests on 19 crystals other than halides to which it gave over 6 eV, HSE06 missed the measured gap, mostly an edge of absorption, by 0.65 eV on average, and was usually too narrow.", "Coordinates of k are in the reciprocal axes of the conventional cell.", "The remaining notes are on the crystal's structure and ground state.", "Pr is calculated as trivalent, with its 4f electrons held in the core, so their moment and levels are left out. Its PAW file is pslibrary's, regenerated with an added f projector that was set by agreement with VASP.", "Pr's filled 4f level can really lie above the anions' bands, and narrow the gap greatly.", "The gap in r²SCAN is usually too narrow, unless a real 4f level lies inside it."], "structure": {"cell": {"a": 9.852, "b": 8.141, "c": 6.421, "beta": 126.71}, "sites": [["Pr", "4e", 0, 0.1981, 0.25], ["B", "4e", 0, 0.7787, 0.25], ["B", "8f", 0.2257, 0.4319, 0.0826], ["O", "8f", 0.1025, 0.3122, 0.9915], ["O", "8f", 0.1058, 0.1128, 0.7135], ["O", "8f", 0.2009, 0.414, 0.4998]], "relaxed_in": "r²SCAN", "starting_structure": "a measured one from the Crystallography Open Database"}, "values": {"refractive_index_at_long_wavelengths": 1.73, "electronic_permittivity": 3.01, "refractive_index_at_589_nm": 1.75, "refractive_index_at_589_nm_by_polarisation": {"at 12° from c": 1.7, "at 49° from a": 1.77, "along b": 1.78}, "birefringence_at_long_wavelengths": 0.074, "birefringence_at_589_nm": 0.077, "abbe_number": 69, "onset_of_direct_absorption_at_1_per_μm_eV": 7.6, "onset_above_band_gap_eV": 0.26, "onset_of_direct_absorption_at_10_per_μm_eV": 8.27, "direct_absorption_at_589_nm_per_μm": 0, "efficiency_of_an_ideal_solar_cell_0.5_μm_thick_by_direct_absorption_percent": 0.0}, "ground_state": {"method": "r²SCAN", "program": "our DFT code", "energy_above_hull_meV_per_atom": 0, "magnetic_order_without_4f_moments": "none"}, "notes_on_the_results": {"notes": ["Every transition is moved up by 1.16 eV, which makes the least direct gap 7.39 eV, as in HSE06. The band gap in HSE06 is 7.33 eV, and without phonons nothing is absorbed between the two.", "The transition across r²SCAN's least direct gap, at a point near k = (0, 0.5, 0), is weak: its Kane energy 2|p|²/m is 0.09 eV, as a mean over polarisations. The first transition at that point whose mean Kane energy is 1 eV or more lies 1.32 eV higher.", "Some polarisation reaches 1 per μm at 7.45 eV, and at 7.88 eV all of them do, a spread of 0.43 eV. The first polarisation lies nearly perpendicular to the ab plane and the last at 22° from a, 71° apart.", "Up to 14 eV, the mean ε₂, smoothed, has peaks of 4.2 at 9.2 eV and 4.4 at 10.1 eV."], "on_the_method": {"known_error": "We have no test with 4f electrons held in the core, and in our tests on 54 other crystals with direct gaps over 1.2 eV, it missed the refractive index measured below the gap by 3% on average."}}, "run_times": {"this_property": ["Our DFT code, HSE06 single point with band energies (20 atoms, 3×3×3 k-mesh, bands at 8 k-points): 1.8 min on 16 vCPUs (AMD EPYC).", "Our DFT code, r²SCAN single point with independent-particle optics, 2 runs (20 atoms, 105 k-points): 25 s (1 k-point for the optics, 46 empty bands) and 7.3 min (63 empty bands) on 4 vCPUs (AMD EPYC).", "Together these used 59 vCPU-minutes."]}}